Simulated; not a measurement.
{"formula": "Cd5TeS4", "space_group": "I-4m2", "property": "point defect", "of": {"defect": "F on S's site", "site": ["S", "4f", 0, 0.5, 0.0472]}, "method": {"name": "HSE06 supercell at one k-point, with the atoms held where r²SCAN+rVV10 left them after a search in PBEsol, and corrected for its size", "program": "VASP 6.6.1, with our DFT code for the band gap and the permittivities, and pydefect 0.10.1 for the correction"}, "notes": ["Charges from +1 to −1 were calculated, in a supercell of 50 atoms whose images lie 9.5 Å apart. There, at one mean-value k-point, away from Γ, VASP relaxed 13 defect structures with PBEsol, and then, with r²SCAN+rVV10, the best at each charge that the defect held. A relaxation stops, often at its first step in the second functional, once it is predicted to gain under 4 meV more in the first or 8 meV in the second, and that gain is counted. One that runs out of steps may have up to 50 meV left. The size correction (after Kumagai and Oba) uses a static permittivity of 9.4 to 9.6 by axis. Of two sites it is on the one that is lowest at a charge of +1, by 0.03 eV in PBEsol. Its other charges were started only there, and on another site its levels may differ.", "Only the nearest neighbours are listed, so longer bonds may be left out.", "A shallow level's depth isn't the hybrid's own, since the model takes its mass and permittivity from the study in r²SCAN.", "The remaining notes are on the crystal's structure and ground state.", "Without spin–orbit coupling, a narrow gap in r²SCAN+rVV10 of a compound of Sb, Te, Hg or Tl can be too wide as well as too narrow.", "With spin–orbit coupling a gap in r²SCAN+rVV10 is usually too narrow, so it needn't be nearer the real one than the gap without."], "caution": "The crystal's structure or ground state is in some doubt; see the notes after the results.", "values": {"host_band_gap_eV": 1.38, "stable_charges": [1, 0], "transition_levels": [{"charges": "+1/0", "above_valence_band_eV": 1.36, "below_conduction_band_eV": 0.02, "kind": "shallow donor"}]}, "structure": {"cell": {"a": 4.256, "c": 29.538}, "sites": [["Cd", "2a", 0, 0, 0], ["Cd", "4e", 0, 0, 0.1896], ["Cd", "4e", 0, 0, 0.4056], ["Te", "2c", 0, 0.5, 0.25], ["S", "4f", 0, 0.5, 0.0472], ["S", "4f", 0, 0.5, 0.6418]], "relaxed_in": "r²SCAN+rVV10", "starting_structure": "a calculated one from the Materials Project"}, "ground_state": {"method": "r²SCAN+rVV10", "program": "our DFT code", "energy_above_hull_meV_per_atom": 23, "magnetic_order": "none"}, "notes_on_the_results": {"notes": ["VASP then ran HSE06 on three of the defect's structures and on the perfect cell, with the atoms held. Those are the states that were stable in r²SCAN or might become so, and the hybrid hasn't tested any other charge. The valence-band top is the perfect cell's highest level, moved by r²SCAN's step from its k-point to the true top, and the gap of 1.4 eV is HSE06's by our DFT code. These values leave out spin–orbit coupling, which narrows the ground state's gap by 0.15 eV.", "As the Fermi level rises through the gap, the defect's charge goes from +1 to 0. (+1/0) is shallow: no deeper state of its electron was found, and a hydrogen-like model with a calculated band mass of 0.14 free-electron masses binds it by roughly 0.022 eV. No negative state was found to be stable in the gap (though the crossing (+1/−1) lies only 0.16 eV inside the conduction band).", "Counting from the valence-band top, the study from r²SCAN+rVV10's energies, in the same gap, has (+1/−1) at 1.32 eV.", "At a charge of +1, it has 3 Cd at 2.37 to 2.40 Å, where S had 4 Cd at 2.54 Å (of which 1 Cd is now 3.59 Å away), and lies 0.5 Å off the site.", "The remaining notes are on the crystal's structure and ground state.", "Learned potentials relaxed some other structures of this formula and put them higher, and DFT didn't calculate them, so one may still be lower."], "on_the_method": {"known_error": "Twenty donors' levels were 0.13 eV from measured ones on average, but the eight deeper than 0.1 eV were 0.3 off and the worst 1.2."}}, "run_times": {"this_property": ["Our DFT code, r²SCAN single point, 2 runs (10 atoms): 16 s (49 k-points) and 19 s (144 k-points) on 4 vCPUs.", "Our DFT code, r²SCAN single point with band energies, 2 runs (10 atoms, 100 k-points): 25 s (bands at 16 k-points) and 37 s (bands at 75 k-points) on 4 vCPUs (AMD EPYC).", "Our DFT code, HSE06 single point with band energies (10 atoms, 81 k-points, bands at 1 k-point): 1.8 min on 16 vCPUs (Intel Xeon).", "Our DFT code, r²SCAN single point with band energies (10 atoms, 81 k-points, bands at 4 k-points): 7 s on 4 vCPUs (AMD EPYC 9R45).", "Our DFT code, r²SCAN DFPT Γ-point phonons, permittivity and Born charges with their ground state (10 atoms, 100 k-points, 675-point k-mesh for the density and further k-points of its own for the field's response): 9 s on one H100 GPU.", "pydefect, finite-size charge corrections, 13 runs: 2 to 3 s each on 4 vCPUs (AMD EPYC), summing to 34 s.", "Its runs, timed or not, include those on the perfect crystal, and the semilocal search for the defect's structures."]}}